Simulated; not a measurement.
{"reaction": "[TiF₂(OH)₂(H₂O)₂] + HF ⇌ [TiF₃(OH)(H₂O)₂] + H₂O", "what": "Exchange of hydroxide, oxide or water for HF, to give Ti(IV) with 3 × fluoride, at a net charge of 0", "ligand": {"name": "fluoride", "as_a_neutral_molecule": "HF", "SMILES_without_its_movable_protons,_and_with_its_donors_numbered": "[F-:1]"}, "about": "An equilibrium in water at 25 °C and infinite dilution, of the sort that decides what wet etches, cleans and polishes dissolve and keep in solution. A complex here has one central atom, and is given in its lowest form found, with whatever number of bound waters that has. Ions and ligands are crossed to fill series, so many of these species would really precipitate, polymerise or react further, or form too slowly to be seen, and none of that is considered.", "series": ["Exchange of hydroxide, oxide or water for HF, to give M(IV) with 3 × fluoride, at a net charge of 0", "Exchange of hydroxide, oxide or water for L, with a charge of 0, to give Ti(IV) with 3 × L, at a net charge of 0", "Exchange of hydroxide, oxide or water for HF, to give Ti(IV) with n × fluoride, at a net charge of 0", "Exchange of hydroxide, oxide or water for HF, to give Ti(IV) with 3 × fluoride, at a net charge of q"], "method": {"solvent": "There are two models of the water, both inside a continuum. The fuller one gives each solute 12 explicit outer waters, beyond any that are bound to its centre. The other has no outer waters. The continuum has no hydrogen bonds, and hydrates small or highly charged ions too weakly, so without outer waters a reaction that neutralises charge is often too favourable by many powers of ten.", "structures": "The learned potential OrbMol-v2, with a cheap continuum and corrections from DFT, searched the number of bound waters, the donors, the protons' places, the shape and the conformation. The lowest forms were then relaxed in B3LYP-D4 by PySCF, in C-PCM water with SMD's radii, with def2-SVP on H to F, def2-TZVP on heavier atoms (less the main groups' f functions), and diffuse functions on N, chalcogens and halogens. They were ranked by their free energy in ωB97M-V, the main method, less 8 kJ/mol for each bound water, which is our estimate of its gain from outer waters. The lowest was given outer waters, as were any close second and any likely form with one or two more bound waters, which may last only among outer ones. The lowest of those was then taken, by that method and the potential's vibrations, or by DFT's own where those were in doubt. It's used in every method. The model with no outer waters uses the form from which that cluster was begun, which needn't be its own lowest. Except under its clusters, a species is described below as it is with no outer waters.", "outer_waters": "The learned potential searched about 250 arrangements of the outer waters on that form, and B3LYP-D4 relaxed the whole of the likeliest cluster in which the solute keeps its protons and ligands. Its vibrations are from one-sided differences of DFT's forces, less the potential's estimate of their anharmonic error. A solute X has the chemical potential of X(H₂O)₁₂, less that of (H₂O)₁₂ at a twelfth of the liquid's concentration. One minimum so stands for the liquid's many arrangements. Bound waters may come off as it relaxes, which leaves more than 12 outer ones, and those further ones are subtracted at water's own chemical potential. The solute's conformation isn't searched again among the waters, so it may keep an inner hydrogen bond that they would really open. A free ligand, or an ion with only water's ligands, usually has the mean of two or three independent searches. Any CCSD(T) value with outer waters is ωB97M-V's, plus what CCSD(T) changes in the reaction without them, in which each proton is for this counted as H₃O⁺ less H₂O. There is none if a species has another form among the waters.", "free_energies": "All methods share the terms for nuclear motion: a rigid rotor with B3LYP-D4's unscaled harmonic vibrations, from differences of its forces, with Grimme's free-rotor entropy for modes under about 100 cm⁻¹. Small imaginary wavenumbers, which waters' nearly free turns often give, count as real. The terms include the spin's multiplicity and the symmetry number, which for a complex and its clusters is that of its donors on the nearest ideal polyhedron, halved if it's chiral and its ligand isn't. A linear complex has the whole molecule's, if that is larger. Other forms, conformers and orbital degeneracy aren't counted. Solutes are at 1 mol/L, and water is the pure liquid.", "stand_ins": "So it searched again, with a closed-shell element standing in for the centre, for the outer waters of [TiF₂(OH)₂(H₂O)₂], and for the outer waters of [TiF₃(OH)(H₂O)₂]. DFT relaxed both results with the real element, and the second was taken if it was clearly lower or a new form.", "energies": "Final energies are single points by PySCF, in the def2-TZVPD basis with density fitting, in SMD's continuum of water at 25 °C, with SMD18's radii for Br and I and at least 2 Å for each metal. Elements past Kr have def2's scalar-relativistic core potentials, and there is no other relativity, no spin–orbit coupling and no counterpoise correction. The second continuum is C-PCM, with 1.2 times the van der Waals radii (1.32 Å for H, and at least 2.4 Å for metals) and no surface tensions. The values in a vacuum are on the same structures. There most ions with two or more negative charges don't bind their last electrons, which only the basis holds in. CCSD(T) is a composite estimate of its basis limit in a vacuum, with ωB97M-V's solvation energy added: Hartree–Fock in quadruple zeta, MP2's correlation extrapolated from triple and quadruple zeta (both by PySCF), and Psi4's DLPNO-CCSD(T) less its local MP2 in triple zeta, with its normal cut-offs, but for a tight one on pairs and looser ones on triples. The bases are jun-cc-pV(n+d)Z for H, B to F and Al to Cl, cc-pwCVnZ for the d block, and aug-cc-pwCVnZ less its highest diffuse shell for the heavier p block, with core potentials from Cu on. The d block's outer cores and the heavier p block's d shells are correlated, and other cores are frozen. On 14 small reactions of ours, the local approximation was 0.014 eV (0.6% of their mean size) from canonical CCSD(T) on average, and at most 0.04 eV (3%), and bound every complex a little too weakly. The local approximation can err more for a metal's oxo ions than for other species. On seven such reactions it was within 0.04 eV of canonical CCSD(T) for four, and off by 1.0, 2.2 and 2.3 powers of ten for the rest, the last being for HMnO₄'s pKa with no outer waters, which it puts at −2.0 against the canonical −4.3 (about 50% off).", "water": "With outer waters, a water molecule's chemical potential is the step from (H₂O)₁₂ to (H₂O)₁₃, by the means of about 16 searches of each. Without them, it's that of one molecule in the continuum, at 55.34 mol/L.", "properties": "Charges, spins and Wiberg's bond orders are of ωB97M-V's orbitals in SMD, in intrinsic atomic orbitals that are built on the free atoms' Hartree–Fock orbitals. The frontier levels are that calculation's too, where the lowest empty one is often a diffuse state, and the dipole is about the centre of mass.", "tests": "Of 464 species that were searched again with twice the starts, 13 came out over 14 kJ/mol lower with outer waters, which is 2.5 powers of ten in a constant, and 13 as much higher. The largest fall was 25 kJ/mol. Of 925 searches of outer waters on ions that had several, 1 ended over 25 kJ/mol above their middle one, or the lower of two. Such a stray is left out, but wouldn't be noticed in a complex with a ligand, which nearly always has only one. In 189 reactions with no outer waters, ωB97M-V/def2-QZVPPD was 2.9 kJ/mol from the main method on average (4.2% of their free energies' mean size). In 189 reactions with no outer waters, ωB97M-V by Psi4 was 0.9 kJ/mol from the main method on average (1.3% of their free energies' mean size).", "runs": "The runs below include those on rival forms, whose warnings needn't apply to the forms that are used."}, "results": [{"model": "with 12 outer waters", "equation": "[TiF₂(OH)₂(H₂O)₂] + HF ⇌ [TiF₃(OH)(H₂O)₂] + H₂O", "known_error": "We found too few measured constants of this sort to check it. As a rough guide, this is the check of our binding constants. Against 553 binding constants that were measured, or follow from measured constants, ωB97M-V's values with 12 outer waters were 2.5 powers of ten off on average (50% of their mean size), with a mean error of +1.8.", "scatter": "Independent searches of one solute's outer waters scatter by about 6 kJ/mol, which here is a standard deviation of about 1.5 in the value.", "log₁₀ K of exchange": {"ωB97M-V": 3.5, "PBE0-D3(BJ)": 3.3, "r²SCAN-D4": 3.0, "CCSD(T)": 3.2}, "agreement": "The 4 methods agree in sign, and span 0.5, or 14% of ωB97M-V's value. They share the structures and the model of the water, whose errors aren't in that spread."}, {"model": "with no outer waters", "equation": "[TiF₂(OH)₂(H₂O)₂] + HF ⇌ [TiF₃(OH)(H₂O)₂] + H₂O", "known_error": "We found too few measured constants of this sort to check it. As a rough guide, this is the check of our binding constants. Against 553 binding constants that were measured, or follow from measured constants, ωB97M-V's values with no outer waters were 9.3 powers of ten off on average (185% of their mean size), with a mean error of +9.3.", "log₁₀ K of exchange": {"ωB97M-V": 8.7, "PBE0-D3(BJ)": 8.5, "r²SCAN-D4": 9.1, "LC-ωPBE-D3(BJ)": 9.2, "CCSD(T)": 8.4}, "agreement": "The 5 methods agree in sign, and span 0.8, or 9% of ωB97M-V's value. They share the structures and the model of the water, whose errors aren't in that spread.", "in_another_continuum": {"ωB97M-V in C-PCM": 8.1}}], "free_energy's_parts_kJ_per_mol": {"ωB97M-V energy in a vacuum": -58.0, "ωB97M-V SMD solvation": -5.4, "B3LYP-D4 nuclear motion, with spin and symmetry": 13.9, "total with no outer waters": -49.5, "ωB97M-V change to the model with outer waters": 29.8, "total with 12 outer waters": -19.7}, "species": [{"species": "[TiF₂(OH)₂(H₂O)₂]", "spin": "singlet", "coordination_number": 6, "shape": "distorted octahedral", "opposite_each_other": ["F and F", "H₂O and OH", "H₂O and OH"], "bonds_to_the_centre": [{"donor": "F", "B3LYP-D4_lengths_Å": [1.856, 1.858], "ωB97M-V_bond_orders": [0.66, 0.66]}, {"donor": "OH", "B3LYP-D4_lengths_Å": [1.815, 1.815], "ωB97M-V_bond_orders": [1.03, 1.03]}, {"donor": "H₂O", "B3LYP-D4_lengths_Å": [2.276, 2.283], "ωB97M-V_bond_orders": [0.24, 0.23]}], "ωB97M-V_charges_e": {"Ti": 1.56, "F, on average": -0.58, "H₂O, on average": 0.14, "OH, on average": -0.34}, "most_positive_proton": {"on": "O", "ωB97M-V_charge_e": 0.431, "B3LYP-D4_bond_length_Å": 0.971}, "ωB97M-V_levels_eV": {"highest filled": -11.483, "lowest empty": 0.279}, "ωB97M-V_dipole_D": 10.34, "ωB97M-V_SMD_solvation_energy_kJ_per_mol": -127.9, "CCSD_T1_diagnostic": 0.0221, "B3LYP-D4_zero_point_energy_kJ_per_mol": 202.5, "symmetry_number": 2, "searched": {"relaxations by the learned potential": 264, "constitutions ranked by DFT": 23, "forms that DFT began to relax": 8}, "other_forms": [{"form": "[TiF₂(OH)₂(H₂O)]", "spin": "singlet", "shape": "trigonal bipyramidal", "donors": {"F": 2, "OH": 2, "H₂O": 1}, "free_energy_above_it_with_no_outer_waters_kJ_per_mol": {"ωB97M-V": 6.6, "PBE0-D3(BJ)": 1.2, "r²SCAN-D4": 8.5, "LC-ωPBE-D3(BJ)": 1.0}}, {"form": "[TiOF₂(H₂O)₂]", "spin": "singlet", "shape": "square pyramidal", "donors": {"F": 2, "O": 1, "H₂O": 2}, "free_energy_above_it_with_no_outer_waters_kJ_per_mol": {"ωB97M-V": 17.2, "PBE0-D3(BJ)": 14.9, "r²SCAN-D4": 25.7, "LC-ωPBE-D3(BJ)": 8.1}}], "its_clusters_with_outer_waters": [{"hydrogen_bonds_given_to_the_outer_waters": 6, "hydrogen_bonds_taken_from_them": 4, "ωB97M-V_charge_on_them_e": 0.28, "B3LYP-D4_bonds_to_the_centre_Å": {"F": [1.883, 1.911], "OH": [1.793, 1.815], "H₂O": [2.174, 2.395]}, "ωB97M-V_chemical_potential_less_that_with_no_outer_waters_kJ_per_mol": -2.0}]}, {"species": "HF", "spin": "singlet", "most_positive_proton": {"on": "F", "ωB97M-V_charge_e": 0.511, "B3LYP-D4_bond_length_Å": 0.936}, "ωB97M-V_most_negative_donor's_charge_e": -0.51, "ωB97M-V_levels_eV": {"highest filled": -14.327, "lowest empty": 2.126}, "ωB97M-V_dipole_D": 2.17, "ωB97M-V_SMD_solvation_energy_kJ_per_mol": -17.9, "CCSD_T1_diagnostic": 0.01, "B3LYP-D4_zero_point_energy_kJ_per_mol": 23.4, "symmetry_number": 1, "searched": {"relaxations by the learned potential": 88, "constitutions ranked by DFT": 1, "forms that DFT began to relax": 1}, "its_clusters_with_outer_waters": [{"hydrogen_bonds_given_to_the_outer_waters": 1, "hydrogen_bonds_taken_from_them": 2, "ωB97M-V_charge_on_them_e": 0.17, "ωB97M-V_chemical_potential_less_that_with_no_outer_waters_kJ_per_mol": -12.1}, {"hydrogen_bonds_given_to_the_outer_waters": 1, "hydrogen_bonds_taken_from_them": 1, "ωB97M-V_charge_on_them_e": 0.16, "ωB97M-V_chemical_potential_less_that_with_no_outer_waters_kJ_per_mol": -9.1}, {"hydrogen_bonds_given_to_the_outer_waters": 1, "hydrogen_bonds_taken_from_them": 2, "ωB97M-V_charge_on_them_e": 0.17, "ωB97M-V_chemical_potential_less_that_with_no_outer_waters_kJ_per_mol": -8.6}]}, {"species": "[TiF₃(OH)(H₂O)₂]", "spin": "singlet", "coordination_number": 6, "shape": "distorted octahedral", "opposite_each_other": ["F and F", "F and H₂O", "H₂O and OH"], "bonds_to_the_centre": [{"donor": "F", "B3LYP-D4_lengths_Å": [1.814, 1.834, 1.834], "ωB97M-V_bond_orders": [0.77, 0.72, 0.72]}, {"donor": "OH", "B3LYP-D4_lengths_Å": [1.803], "ωB97M-V_bond_orders": [1.06]}, {"donor": "H₂O", "B3LYP-D4_lengths_Å": [2.214, 2.283], "ωB97M-V_bond_orders": [0.27, 0.23]}], "ωB97M-V_charges_e": {"Ti": 1.61, "F, on average": -0.53, "H₂O, on average": 0.15, "OH": -0.31}, "most_positive_proton": {"on": "O", "ωB97M-V_charge_e": 0.437, "B3LYP-D4_bond_length_Å": 0.972}, "ωB97M-V_levels_eV": {"highest filled": -11.85, "lowest empty": 0.225}, "ωB97M-V_dipole_D": 10.22, "ωB97M-V_SMD_solvation_energy_kJ_per_mol": -120.4, "CCSD_T1_diagnostic": 0.0219, "B3LYP-D4_zero_point_energy_kJ_per_mol": 177.0, "symmetry_number": 1, "searched": {"relaxations by the learned potential": 352, "constitutions ranked by DFT": 17, "forms that DFT began to relax": 9}, "other_forms": [{"form": "[TiF₃(OH)(H₂O)]", "spin": "singlet", "shape": "trigonal bipyramidal", "donors": {"F": 3, "OH": 1, "H₂O": 1}, "free_energy_above_it_with_no_outer_waters_kJ_per_mol": {"ωB97M-V": 13.7, "PBE0-D3(BJ)": 8.1, "r²SCAN-D4": 15.4, "LC-ωPBE-D3(BJ)": 7.9}}], "B3LYP-D4_harmonic_wavenumbers_cm⁻¹": "81 110 125 127 133 164 189 198 207 233 239 241 263 278 374 410 482 564 569 582 609 641 708 1570 1573 3746 3754 3775 3821 3829", "B3LYP-D4_atoms_Å": "Ti 0.000 0.000 0.000; F -1.623 -0.083 0.851; F 1.620 0.731 -0.451; F 0.631 -1.599 0.579; O 0.614 0.781 2.056; O -0.542 -0.453 -1.658; O -0.641 2.101 -0.275; H -0.104 1.109 2.621; H 1.292 1.476 2.064; H -1.438 -0.741 -1.905; H 0.057 2.775 -0.227; H -1.354 2.412 0.308", "its_clusters_with_outer_waters": [{"hydrogen_bonds_given_to_the_outer_waters": 5, "hydrogen_bonds_taken_from_them": 5, "ωB97M-V_charge_on_them_e": 0.19, "B3LYP-D4_bonds_to_the_centre_Å": {"F": [1.818, 1.857, 1.859], "OH": [1.777], "H₂O": [2.202, 2.346]}, "ωB97M-V_chemical_potential_less_that_with_no_outer_waters_kJ_per_mol": 8.8}], "the_first_cluster's_B3LYP-D4_atoms_Å": "Ti 0.000 0.000 0.000; F -1.138 -0.700 1.290; F 1.056 1.197 -0.953; F 1.399 -1.074 0.442; O 0.618 1.330 1.831; O -0.740 -0.864 -1.365; O -1.476 1.631 -0.107; H 0.031 1.160 2.612; H 0.439 2.271 1.597; H -1.743 -1.041 -1.439; H -1.031 2.503 0.028; H -2.137 1.564 0.644; O 2.581 3.399 -0.286; H 2.168 2.629 -0.724; H 2.977 2.998 0.521; O -0.836 0.537 -3.887; H -0.598 -0.006 -3.111; H -1.638 1.002 -3.573; O 3.356 1.899 1.966; H 3.563 2.366 2.790; H 2.423 1.607 2.067; O -4.199 -3.082 2.507; H -4.729 -2.951 3.308; H -4.328 -2.256 1.979; O -3.126 1.386 1.973; H -2.488 1.277 2.725; H -3.679 2.149 2.198; O -1.223 -1.268 5.176; H -2.013 -1.374 5.728; H -1.345 -1.903 4.420; O -1.488 -2.830 2.974; H -2.456 -2.985 2.851; H -1.284 -2.126 2.326; O -3.043 1.547 -2.415; H -2.520 1.720 -1.600; H -3.677 2.276 -2.489; O -4.430 -0.813 0.954; H -3.994 -0.028 1.368; H -5.361 -0.563 0.853; O -1.181 1.085 3.865; H -1.100 1.797 4.517; H -1.209 0.238 4.390; O 0.047 3.769 0.671; H 0.967 3.857 0.315; H -0.182 4.615 1.083; O -3.319 -1.091 -1.582; H -3.432 -0.189 -1.957; H -3.715 -1.032 -0.680"}], "run_times": ["a search by a learned potential (OrbMol-v2, with a cheap continuum), with single points by B3LYP-D4 in C-PCM water in PySCF, 4 runs (2 to 16 atoms): 18 to 168 s each on 8 vCPUs (AMD EPYC).", "relaxation of the likeliest forms by B3LYP-D4 in C-PCM water, in PySCF, 3 runs (12 to 13 atoms): 128 to 453 s each on 8 vCPUs (AMD EPYC, Intel Xeon).", "a search by a learned potential (OrbMol-v2, with a cheap continuum), with single points and forces by B3LYP-D4 in C-PCM water in PySCF, 2 runs (15 to 16 atoms): 140 to 218 s each on 8 vCPUs (AMD EPYC, Intel Xeon).", "relaxation of the likeliest forms by B3LYP-D4 in C-PCM water, in PySCF, 2 runs (2 to 3 atoms): 16 to 17 s each on 4 vCPUs (AMD EPYC).", "vibrations by B3LYP-D4 in C-PCM water, in PySCF, 6 runs (2 to 12 atoms): 5 to 356 s each on 4 vCPUs (AMD EPYC, Intel Xeon).", "def2-TZVPD single points in PySCF, in four functionals in SMD water, and in ωB97M-V also in C-PCM and a vacuum, 12 runs (2 to 13 atoms): 9 to 275 s each on 4 vCPUs (AMD EPYC, Intel Xeon).", "vibrations by B3LYP-D4 in C-PCM water, in PySCF (13 atoms): 174 s on 16 vCPUs (AMD EPYC).", "a search for forms with more bound waters by a learned potential (OrbMol-v2, with a cheap continuum), with single points by B3LYP-D4 in C-PCM water in PySCF, 2 runs (15 to 16 atoms): 48 to 51 s each on 8 vCPUs (AMD EPYC).", "a search of outer waters by a learned potential (OrbMol-v2, with a cheap continuum), 5 runs (38 to 49 atoms): 374 to 874 s each on 32 vCPUs (AMD EPYC, Intel Xeon).", "relaxation with outer waters by B3LYP-D4 in C-PCM water, in PySCF, 7 runs (38 to 49 atoms): 313 to 970 s each on 16 vCPUs (AMD EPYC, Intel Xeon).", "a search of outer waters by a learned potential (OrbMol-v2, with a cheap continuum), with a closed-shell stand-in for the centre, 2 runs (48 to 49 atoms): 948 to 1,093 s each on 32 vCPUs (AMD EPYC).", "vibrations with outer waters by B3LYP-D4 in C-PCM water, in PySCF, 7 runs (38 to 49 atoms): 856 to 1,617 s each on 32 vCPUs (AMD EPYC, Intel Xeon).", "def2-TZVPD single points in PySCF, in three functionals in SMD water, 2 runs (48 to 49 atoms): 990 to 1,186 s each on 16 vCPUs (AMD EPYC).", "def2-TZVPD single points in PySCF, in three functionals in SMD water, 3 runs (38 atoms): 551 to 857 s each on 8 vCPUs (AMD EPYC, Intel Xeon)."]}